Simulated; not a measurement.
{"series": "Guests making the same hops into vacancies of amorphous Ta₃₆Si₁₄N₅₀, in which only the guest changes", "guest": "Re", "host": "amorphous Ta₃₆Si₁₄N₅₀", "what": "One Re atom on a site of Ta, hopping into a vacancy of that site's element beside it. A real glass needn't diffuse by vacancies, which can close up, above all when it's warm.", "method": "Plane-wave PAW DFT in our DFT code, in neutral cells at the host's own lattice, with a Gaussian smearing of 0.1 eV and no vibrational terms. r²SCAN relaxed the atoms to about 0.025 eV/Å, and ran climbing-image elastic bands to 0.06, at the one k-point (¼, ¼, ¼) and without the program's default test that a top has only one unstable direction. Its energies are single points with a search for lower electronic states, on a shifted 2×2×2 mesh, with a smooth cutoff centred on 510 eV, and are extrapolated to no smearing. PBEsol and RPBE have the same structures, scaled to the host's volume in that functional, with no relaxation or search of their own, so a very low barrier can come out negative. They start from r²SCAN's state, or for a foreign guest from V to Ni afresh, with a moment on it.", "search": "The learned potential PET-MAD-S 1.6 tried 24 random vacancies, each with up to three of its nearest like atoms. 20 stayed open at both ends of a hop with a barrier, and each took its easiest such hop. r²SCAN ran 12 of them for the host's own atom, and these are among those that it confirmed. So they aren't a fair sample of all its sites, and probably favour that atom over a guest. A guest starts from that atom's band. The potential also relaxed three bowed paths for it, and r²SCAN ran the lowest that went another way, if that was about as low. Other neighbours' hops, and the vacancy's way back round the guest, weren't tried.", "definitions": "The substitution energy is that of exchanging a host atom for the guest, with both elements as reservoirs. It and the binding count from any lower state to which the host relaxed once its atom was put back (host_settled_by_eV). A vacancy's formation energy is against its own element too. The binding is positive where the guest makes the vacancy cheaper to form. The barrier is the path's top over its start. The activation over the host's own atom is the guest's barrier, less that atom's on the same hop and less the binding. An element's reference is its crystal, relaxed in each functional: hexagonal close-packed Re; body-centred cubic Ta. A rate is (kT/h) exp(−barrier/kT), with that prefactor assumed, for a guest that is already at the start. It ignores the hop back, and so is no rate of diffusion. Neighbours lie within 0.45 Å of the sum of the two covalent radii. Charges and volumes are Bader's, and are null where the program warned of unstable basins at or beside the guest, and for Be, whose charges proved erratic. Moments are Hirshfeld's, and in a host that is otherwise no magnet a small one on the cell alone may be an artefact. atoms_near lists those within 3.6 Å of the guest, by their x, y and z from it in Å. band is at the one k-point, and gives each image's distance of the guest from its start in Å, and its energy in eV. Of the other bands, an unfinished one was usually stopped as too high, so its top is no saddle, and one to no well ends under 0.05 eV below its top. band's_warnings are the program's own codes. estimated_change_at_a_relaxed_volume_eV comes from the pressures and the bulk modulus, and isn't included in any value.", "lab_check": "This sort of host hasn't been checked. In metallic glasses, changes between guests in the main method's mean activation over the host's own atom missed those in measured activation energies of diffusion by 105% of their size.", "known_errors": "Sites differ, and one guest's barriers in one host scatter by a median 60% of their mean. A missed path leaves a barrier too high. Twice as many bowed paths from another seed moved 48 barriers by a mean of 0.000 eV (0.0% of their mean size). Going from the one k-point to the mesh moved 1309 barriers of voids and vacancies by a mean of 0.05 eV (5% of their mean size), and a 3×3×3 mesh then moved 16 voids' barriers by a mean of 0.02 eV (1% of their mean size). VASP's r²SCAN, on the same structures, differed from 23 barriers by a mean of 0.005 eV (0.5% of their mean size). The test of a top's order left 13 voids' barriers unchanged, 12 of them in metallic glasses. Three more, in trial cells of nitrides, gave no comparison, as the repeat found a lower start. No larger cell was tried.", "the_host": {"cells": "3 periodic cells with no surface, chosen from four or five for a low energy and no strong Bragg peak, though so small a cell can be partly ordered or demixed. Learned potentials quenched them from the melt (NEP89, under 1 GPa, at about 500 K/ps; PET-MAD-S 1.6 at about 200 K/ps), with springs to keep hot anions from pairing. The learned PET-MAD-S 1.6 annealed each briefly and kept whichever of 320 or more local disturbances, swaps of unlike atoms among them, lowered it, and r²SCAN relaxed it to about zero stress. Such a glass can still settle further, and a deposited film can be more porous, less pure or crystalline.", "atoms_in_a_cell": {"N": 56, "Si": 16, "Ta": 40}, "in_r²SCAN_without_spin": {"density_g_cm3": 10.23, "one_cell's_rough_bulk_modulus_GPa": 190, "states_at_the_Fermi_level_per_eV_and_atom": 0.2}}, "over_the_hops": {"on_Ta_sites": {"substitution_energy_eV": {"count": 1, "mean": {"r²SCAN": 1.12, "PBEsol": 1.23, "RPBE": 1.13}, "methods'_agreement_beyond_0.05_eV": {"on_each_member's_sign": {"agree": 1, "disagree": 0}}}, "binding_to_the_vacancy_eV": {"count": 1, "mean": {"r²SCAN": -1.21, "PBEsol": -1.02, "RPBE": -1.06}, "methods'_agreement_beyond_0.05_eV": {"on_each_member's_sign": {"agree": 1, "disagree": 0}}}, "barrier_eV": {"count": 1, "mean": {"r²SCAN": 1.75, "PBEsol": 1.66, "RPBE": 1.7}, "methods'_agreement_beyond_0.05_eV": {"on_each_member's_sign": {"agree": 1, "disagree": 0}}}, "activation_over_the_host's_own_atom_eV": {"count": 1, "mean": {"r²SCAN": 1.95, "PBEsol": 1.69, "RPBE": 1.75}, "methods'_agreement_beyond_0.05_eV": {"on_each_member's_sign": {"agree": 1, "disagree": 0}}}}}, "hops": [{"hop": 1, "cell": 2, "between_sites_of": "Ta", "doubts": ["Some of these results are doubtful; see the notes after them."], "barrier_eV": {"r²SCAN": 1.75, "PBEsol": 1.66, "RPBE": 1.7}, "end_over_start_eV": {"r²SCAN": -0.03, "PBEsol": -0.05, "RPBE": -0.05}, "substitution_energy_eV": {"r²SCAN": 1.12, "PBEsol": 1.23, "RPBE": 1.13}, "binding_to_the_vacancy_eV": {"r²SCAN": -1.21, "PBEsol": -1.02, "RPBE": -1.06}, "activation_over_the_host's_own_atom_eV": {"r²SCAN": 1.95, "PBEsol": 1.69, "RPBE": 1.75}, "barrier_of_the_host's_own_atom_eV": {"r²SCAN": 1.01, "PBEsol": 0.99, "RPBE": 1.01}, "vacancy's_formation_energy_with_no_guest_eV": {"r²SCAN": 2.25, "PBEsol": 2.56, "RPBE": 1.8}, "log10_of_the_hop's_rate_per_s": {"100 °C": {"r²SCAN": -10.7, "PBEsol": -9.5, "RPBE": -10.1, "spread": 1.2}, "400 °C": {"r²SCAN": 0.1, "PBEsol": 0.7, "RPBE": 0.4, "spread": 0.6}}, "in_r²SCAN": {"with_no_vacancy": {"distance_from_the_site_Å": 0.2, "neighbours": {"N": {"count": 5, "shortest_Å": 2.08, "mean_Å": 2.14}, "Ta": {"count": 8, "shortest_Å": 2.62, "mean_Å": 3.06}}, "charge_e": 0.86, "volume_Å³": 13.9, "moment_μB": 0.0}, "at_the_start": {"neighbours": {"N": {"count": 5, "shortest_Å": 1.94, "mean_Å": 2.14}, "Ta": {"count": 7, "shortest_Å": 2.64, "mean_Å": 3.15}}, "charge_e": 1.17, "volume_Å³": 14.1, "moment_μB": 0.2, "cell's_moment_μB": 0.4, "atoms_near": "N 0.76 -1.44 1.05; N -1.43 0.83 1.11; N -1.61 -1.35 -0.71; N -0.92 1.36 -1.55; N 0.92 -0.82 -1.91; Ta 1.64 1.83 0.97; Ta 2.39 0.53 -1.46; Ta 2.37 -0.70 1.90; Ta -2.58 0.20 -1.76; Si 0.00 -2.96 1.07; Ta -0.51 -2.14 -2.27; N 1.76 2.52 -0.97; Si -1.55 2.57 1.49; N 0.19 3.02 1.68; Ta -0.17 3.32 -1.10; N 0.04 -3.50 -0.58; N 1.36 0.53 3.24"}, "at_the_top": {"neighbours": {"N": {"count": 4, "shortest_Å": 1.98, "mean_Å": 2.08}, "Si": {"count": 1, "shortest_Å": 2.75, "mean_Å": 2.75}, "Ta": {"count": 5, "shortest_Å": 2.94, "mean_Å": 3.25}}, "charge_e": 1.27, "volume_Å³": 16.9, "moment_μB": 1.2, "cell's_moment_μB": 1.5, "moment's_size_in_each_method_μB": {"r²SCAN": 1.2, "PBEsol": 0.0, "RPBE": 0.5}, "atoms_near": "N -1.01 1.41 0.94; N 1.63 -1.12 0.21; N -0.71 -0.86 -1.67; N -0.53 -2.07 0.99; Si 0.84 -2.62 0.03; Ta -2.80 0.88 0.16; N 2.03 1.03 2.13; Ta 2.28 2.18 0.04; N -0.38 1.97 -2.59; Ta 3.18 -0.23 0.92; Si -1.01 3.16 0.53; Ta -1.86 0.68 -2.74; Ta -2.48 -1.86 -1.51; N 0.70 3.43 0.31; N 0.89 -3.04 -1.62; N 1.63 -0.33 -3.14"}, "moving_most_across_the_top": "the guest", "at_the_end": {"neighbours": {"N": {"count": 5, "shortest_Å": 1.89, "mean_Å": 2.05}, "Si": {"count": 2, "shortest_Å": 2.87, "mean_Å": 2.87}, "Ta": {"count": 5, "shortest_Å": 2.99, "mean_Å": 3.26}}, "charge_e": 1.67, "volume_Å³": 14.2, "moment_μB": 0.0}, "jump_Å": 2.51, "neighbours_left_behind": 8, "other_atoms_that_moved_over_1_Å": [], "band": [[0.0, 0.0], [0.2, 0.3], [0.8, 1.14], [1.3, 1.84], [2.0, 0.87], [2.1, 0.63], [2.4, 0.98], [2.4, 0.25], [2.5, -0.06]], "moved_with_spin": false, "rise_in_the_cell's_pressure_from_start_to_top_GPa": 0.11, "estimated_change_at_a_relaxed_volume_eV": {"barrier": 0.0}}, "notes_on_the_results": {"doubts": ["The guest's searched moment is over 1 μB from its moment under the settings in which the atoms were moved."]}}], "run_times": ["r²SCAN relaxations and elastic bands in our DFT code, for a hop into a vacancy (111 atoms): 35 s on one H200.", "searches for lower electronic states, and single points in r²SCAN, PBEsol and RPBE, in our DFT code, 3 runs (111 to 112 atoms): 42 to 115 s each on one H200.", "a search for paths on the learned potential PET-MAD-S 1.6 (111 atoms): 929 s on 4 vCPUs (AMD EPYC).", "r²SCAN relaxations and elastic bands in our DFT code, for a hop into a vacancy (111 atoms): 53 s on one H100.", "searches for lower electronic states, and single points in r²SCAN, PBEsol and RPBE, in our DFT code, 3 runs (111 to 112 atoms): 43 to 128 s each on one H100.", "r²SCAN relaxations in our DFT code, of a guest on the host's site (112 atoms): 1,120 s on 8 vCPUs (Intel Xeon).", "r²SCAN relaxation of an element's crystal in our DFT code, 2 runs (1 to 2 atoms): 11 to 13 s each on 8 vCPUs (AMD EPYC).", "PBEsol relaxation of an element's crystal in our DFT code, 2 runs (1 to 2 atoms): 8 to 9 s each on 8 vCPUs (AMD EPYC).", "RPBE relaxation of an element's crystal in our DFT code, 2 runs (1 to 2 atoms): 9 to 10 s each on 8 vCPUs (AMD EPYC)."]}